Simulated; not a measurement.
{"formula": "HfTiIr", "space_group": "Imma", "property": "Bader charges", "method": {"name": "r²SCAN, with Bader's analysis of the density", "program": "our DFT code", "known_error": "In our tests on over 100 crystals, our DFT code's and VASP's mean charges of an element differed by 0.01 e in the median, and by about 0.3 e at most, in perchlorates, where our DFT code's match a calculation with all the electrons."}, "notes": ["A Bader charge is not an oxidation state: in a salt it's usually smaller, and in an alloy it also counts how the atoms share the space.", "Our own script averages the atoms' charges, and gives any maximum of the density on a bond between two like atoms of a non-metal or metalloid to those atoms.", "Electrons between the atoms, as in an electride, count as an atom's unless the density has a maximum there.", "The values leave out spin–orbit coupling."], "structure": {"cell": {"a": 5.309, "b": 5.464, "c": 7.102}, "sites": [["Hf", "4e", 0, 0.25, 0.6314], ["Ti", "4c", 0.25, 0.25, 0.25], ["Ir", "4a", 0, 0, 0]], "relaxed_in": "r²SCAN", "starting_structure": "a calculated one from the Alexandria database"}, "values": {"mean_charges_e": {"Hf": 1.37, "Ti": 0.89, "Ir": -2.25}, "mean_basin_volumes_Å3": {"Hf": 15.3, "Ti": 11.7, "Ir": 24.5}}, "ground_state": {"method": "r²SCAN", "program": "our DFT code", "energy_above_hull_meV_per_atom": 0, "magnetic_order": "none"}, "run_times": {"this_property": ["Our DFT code, r²SCAN single point with Bader charges (6 atoms, 10×10×10 k-mesh): 34 s on 4 vCPUs (AMD EPYC)."]}}